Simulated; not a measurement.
{"formula": "EuPt2Si2", "space_group": "I4/mmm", "property": "magnetic ground state among collinear orders", "method": {"name": "r²SCAN", "program": "dft", "known_error": "On compounds whose moments are Eu's in our tests, it told rightly whether a magnet has a net moment or is an antiferromagnet in 40 of 65, gave a net moment to 25 of the 51 antiferromagnets, and gave moments to all 6 that have no magnetic order. Its competing phases and elements may have used any of our builds. Put on one zero, their energies agreed within 0.13 meV per atom in nine of ten, but about one magnetic run in fifty ended in another state."}, "notes": ["The moments are spins alone, and a site's is that within a sphere whose radius is about 0.4 of its atom's shortest bond.", "The values with spin–orbit coupling rest on a further run, with no atom moved and the spins started along c. All the others leave it out.", "A real form can lie above another if it is made at high pressure or temperature. DFT can also misrank two forms, as r²SCAN puts rutile above anatase, and hcp Co above bcc.", "r²SCAN puts Eu's filled 4f levels too high, which narrows the gap of a compound of divalent Eu or closes it, and its volume can be 5% too small. It also binds trivalent Eu too weakly, by about 0.6 eV for each Eu atom beyond its usual error, in our test against measurement.", "r²SCAN can choose the wrong magnetic order in a metal."], "caution": "Some of these results are doubtful; see the notes after them.", "values": {"magnetic_order": "antiferromagnetic", "kind_of_order_is_decided_in_this_method": true, "net_moment_μB_per_formula_unit": 0.0, "site_moments_μB": {"Eu": [6.72, -6.72]}, "with_spin_orbit": {"sizes_of_spin_moments_μB": {"Eu": 6.68}}, "without_it_on_the_same_k_points": {"sizes_of_spin_moments_μB": {"Eu": 6.72}}, "list_of_orders": [{"order": "the ground state's order (spins opposed in none of the Eu–Eu pairs at 4.24 Å and all at 5.80 Å)", "energy_meV_per_magnetic_atom": -26}, {"order": "spins opposed in all of the Eu–Eu pairs at 4.24 Å and half at 5.80 Å", "energy_meV_per_magnetic_atom": -23}, {"order": "spins opposed in half of the Eu–Eu pairs at 4.24 Å and half at 5.80 Å", "energy_meV_per_magnetic_atom": -0.8}, {"order": "parallel spins", "energy_meV_per_magnetic_atom": 0}]}, "structure": {"cell": {"a": 4.228, "c": 9.959}, "sites": [["Eu", "2a", 0, 0, 0], ["Pt", "4d", 0, 0.5, 0.25], ["Si", "4e", 0, 0, 0.3768]], "relaxed_in": "r²SCAN", "starting_structure": "a calculated one from the Materials Project"}, "ground_state": {"method": "r²SCAN", "program": "dft", "energy_above_hull_meV_per_atom": 73}, "notes_on_the_results": {"notes": ["By their coarse meshes of k-points, the list's energies can be several meV off.", "In a separate calculation of its elastic constants at 0 K, a strain lowered the structure's energy, so it came out mechanically unstable. These values are for it undistorted.", "The crystal lies 73 meV per atom above another structure of this formula, one built by analogy with a form of LaPt₂Si₂, in space group P4/nmm.", "Spins are parallel out to 4.23 Å, and opposed in all of the Eu–Eu pairs at 5.81 Å and in none at 5.98 Å. The spins form alternating (001) layers, 5.0 Å apart.", "This is the lowest state found from four collinear starts. The list's distances and energies, per Eu, are from rougher runs with fewer k-points, on the structure relaxed from parallel spins. With the two compared states relaxed and with the full k-points, this state lies 22 meV per Eu below parallel spins."]}}